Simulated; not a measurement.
{"title": "HCl turning OH into H₂O, with H₂O as the proton's relay, on amorphous Al₂O₃ with 7.2 OH per nm²", "sort": "an anion's removal by an acid", "process": "chemical etching, by neutral molecules or atoms in a vacuum, with no ions, light or solvent", "equation": "*Al + *OH + HCl(g) + H₂O(g) → *Al–Cl + H₂O(g) + H₂O(g)", "notation": "A star marks an atom that is bound to the rest of the solid, a dot a dangling bond, and (g) one molecule or atom in the gas.", "surface": "amorphous Al₂O₃ with 7.2 OH per nm².", "molecules": ["HCl, hydrogen chloride", "H₂O, water"], "series": [{"series": "A molecule parts over two of the surface's atoms (the proton's relay: H₂O; the surface: amorphous Al₂O₃ with 7.2 OH per nm²; the atoms to which its halves are drawn: Al and OH)", "what_changes": "the etchant", "here": "HCl"}, {"series": "A molecule parts over two of the surface's atoms (the etchant: HCl; the surface: amorphous Al₂O₃ with 7.2 OH per nm²; the atoms to which its halves are drawn: Al and OH)", "what_changes": "the proton's relay", "here": "H₂O"}, {"series": "A molecule parts over two of the surface's atoms (the etchant: HCl; the proton's relay: H₂O; the atoms to which its halves are drawn: a cation and OH)", "what_changes": "the surface and its site", "here": "amorphous Al₂O₃ with 7.2 OH per nm²; Al and OH"}], "method": {"slab": "The slab was cut from a glass that the learned potential PET-MAD-S 1.6 quenched from the melt, and that r²SCAN+rVV10 relaxed to zero stress. Its lower part is held, and carries three split water molecules. That potential placed the water, and annealed the slab, and r²SCAN+rVV10 then chose among several forms. For this record DFT relaxed all but the 52 held atoms of the slab's 111 (Al₃₆H₁₄O₆₁), in a periodic cell of 10.36 by 10.70 Å at 90° (1.11 nm²) that is 27.5 Å high.", "dft": "Plane-wave PAW DFT, with a cutoff of 540 eV (around which the plane waves fade out), the Γ point alone, Gaussian smearing of 0.01 eV and a dipole correction. Each gas is one molecule in a box, at the same cutoff. Structures were converged on r²SCAN+rVV10's own forces, to 0.03 eV/Å unless a doubt says otherwise, by our optimiser, in which a learned potential only chooses the next point. Each energy is then a single point with a search for lower electronic states, magnetic ones included. The values in HSE06-D3(BJ), rev-vdW-DF2, RPBE and ωB97M-V are such single points on r²SCAN+rVV10's structures, and not those methods' own minima or saddles. RPBE has no dispersion term, so can put a state that dispersion binds, as it does a large adsorbed molecule, far too high.", "search": "Paths were searched with the potential PET-MAD (PET-MAD-S 1.6, learned from r²SCAN without spin), with D3(BJ) added. From 16 choices of reacting atoms it relaxed 179 poses with the bonds half made, tried to climb from 33 of them to saddles, and drove the bonds from 16 other starts, and found 7 paths, repeats included. The choices were of these sorts: over two bonded atoms; over two atoms that aren't bonded. 6 of the lowest paths were then tried in DFT. The record gives one that runs downhill from the gas if there is one, and otherwise the lowest, preferring those without side reactions. Each saddle has a negative curvature in DFT, and was followed down on both sides. A lower path, or another reaction altogether, may exist. Any barrier between the gas and the path's start wasn't searched for in DFT. Beside those counts, a second search from 40 new starts, with another learned potential, offered DFT two further paths. The lowest product was also sought by a second search, from new starts.", "zero_point_terms": "They are harmonic, from the vibrations of 14 atoms at and around the reacting bonds, with all the others held.", "warnings": "The optimiser's points go through the program's interface for dynamics, which can warn of a trajectory's energy whenever the search jumps to an unrelated structure. A real change of electronic state at a given structure shows against its single point, and is then listed as a doubt."}, "known_errors": ["This sort of step hasn't been checked against measurements. Where 17 saddles from the same search were set against experiments, mostly for small molecules on silicon and metals, r²SCAN+rVV10's energy from the gas was off by 0.38 eV on average (70% of their mean size), and too low in 16.", "In a random 44 steps with a whole barrier, a harder search from another seed moved that by a mean 0.04 eV (3%), and lowered no highest saddle by over 0.05 eV, but in two it found only a barrier 0.3 or 0.5 eV (5 or 48%) higher. Of eight with a partial or stray path, it lowered one by 1.05 eV (75% of those barriers' mean). Of 11 with no barrier, it gave a saddle in one. ", "Energies are electronic ones, extrapolated to no smearing, with no zero-point, thermal or entropy terms and no spin–orbit coupling. They hold for this slab and coverage, and the slab's size wasn't varied for this case."], "doubts": ["This is one patch of 1.1 nm² of one glass, whose sites differ from each other and from other patches'.", "Some of these results are doubtful; see the notes after them."], "reacting_bonds": {"mechanism_searched": "The molecule's Cl goes to Al. Its H goes to OH, which leaves as H₂O. The proton goes by way of H₂O, which takes it and gives up one of its own.", "site_and_mechanism": "over two bonded atoms", "bonds_to_form": ["Al75–Cl112", "O114–H113", "O106–H115"], "bonds_to_break": ["Cl112–H113", "O114–H115"], "bonds_free_to_break_or_stay": ["O106–Al75"]}, "outcome": "Two saddles were found on the path. The step's largest rise is from the path's end to the products apart.", "values": [{"quantity": "barrier, for a later part of the step", "definition": "The energy of saddle 2 less that of intermediate 2. It's the path's largest rise from a minimum to a later saddle. Each method takes its own largest such value, among the sound states that it calculated, so in RPBE it's from the adsorbed complex to saddle 2; and in ωB97M-V it's from the adsorbed complex to saddle 1.", "eV": {"r²SCAN+rVV10": 0.18, "HSE06-D3(BJ)": 0.12, "rev-vdW-DF2": 0.17, "RPBE": 0.17, "ωB97M-V": 0.11}, "agreement": "The slab's 4 methods with dispersion span 0.07 eV, or 39% of r²SCAN+rVV10's value.", "zero_point_term_to_add_eV": {"r²SCAN+rVV10": 0.02}}, {"quantity": "saddle's energy from the gas, for a later part of the step", "definition": "The energy of saddle 1 less that of the reactants apart. It's negative where the saddle lies below the gas's level. Each method takes its own largest such value, among the sound states that it calculated, so in RPBE it's from the reactants apart to saddle 2.", "eV": {"r²SCAN+rVV10": -1.46, "HSE06-D3(BJ)": -1.39, "rev-vdW-DF2": -1.31, "RPBE": -0.54, "ωB97M-V": -1.16}, "agreement": "The slab's 4 methods with dispersion agree on the sign, and span 0.30 eV, or 21% of r²SCAN+rVV10's value. RPBE, without dispersion, has the same sign as r²SCAN+rVV10.", "zero_point_term_to_add_eV": {"r²SCAN+rVV10": 0.15}}, {"quantity": "reverse barrier, for a part of the step", "definition": "The energy of saddle 1 less that of the path's end. It's the largest such rise on the way back from the path's end. Each method takes its own largest such value, among the sound states that it calculated, so in RPBE it's from the path's end to saddle 2.", "eV": {"r²SCAN+rVV10": 0.26, "HSE06-D3(BJ)": 0.26, "rev-vdW-DF2": 0.19, "RPBE": 0.16, "ωB97M-V": 0.45}, "agreement": "The slab's 4 methods with dispersion span 0.26 eV, or 100% of r²SCAN+rVV10's value.", "zero_point_term_to_add_eV": {"r²SCAN+rVV10": -0.17}}, {"quantity": "largest rise", "definition": "Each method's own largest rise from one state to a later one, between the reactants and the products, among the states that it calculated. In r²SCAN+rVV10 it's from the path's end to the products apart.", "eV": {"r²SCAN+rVV10": 1.27, "HSE06-D3(BJ)": 1.12, "rev-vdW-DF2": 1.08, "RPBE": 0.3, "ωB97M-V": 1.16}, "agreement": "The slab's 4 methods with dispersion span 0.19 eV, or 15% of r²SCAN+rVV10's value.", "zero_point_term_to_add_eV": {"r²SCAN+rVV10": -0.28}}, {"quantity": "adsorption energy", "definition": "The energy of the adsorbed complex less that of the reactants apart. It's negative where the gas binds, before it reacts. Only places near the reacting sites were searched.", "eV": {"HSE06-D3(BJ)": -1.41, "rev-vdW-DF2": -1.39, "RPBE": -0.7, "ωB97M-V": -1.27}, "zero_point_term_to_add_eV": {"r²SCAN+rVV10": 0.17}}, {"quantity": "reaction energy", "definition": "The energy of the products apart less that of the reactants apart. It's negative where the step releases energy. The surface after was relaxed from this path's end, and may not be in its lowest form.", "eV": {"r²SCAN+rVV10": -0.45, "HSE06-D3(BJ)": -0.54, "rev-vdW-DF2": -0.41, "RPBE": -0.41, "ωB97M-V": -0.45}, "agreement": "The slab's 4 methods with dispersion agree on the sign, and span 0.13 eV, or 29% of r²SCAN+rVV10's value. RPBE, without dispersion, has the same sign as r²SCAN+rVV10.", "zero_point_term_to_add_eV": {"r²SCAN+rVV10": 0.05}}, {"quantity": "reaction energy before anything leaves", "definition": "The energy of the path's end less that of the reactants apart.", "eV": {"r²SCAN+rVV10": -1.72, "HSE06-D3(BJ)": -1.65, "RPBE": -0.7, "ωB97M-V": -1.6}, "zero_point_term_to_add_eV": {"r²SCAN+rVV10": 0.33}}, {"quantity": "desorption energy of what leaves", "definition": "The energy of the products apart less that of the path's end. It includes the surface's relaxation afterwards, and no barrier to it was searched for.", "eV": {"r²SCAN+rVV10": 1.27, "HSE06-D3(BJ)": 1.12, "rev-vdW-DF2": 1.08, "RPBE": 0.29, "ωB97M-V": 1.16}, "agreement": "The slab's 4 methods with dispersion agree on the sign, and span 0.19 eV, or 15% of r²SCAN+rVV10's value. RPBE, without dispersion, has the same sign as r²SCAN+rVV10.", "zero_point_term_to_add_eV": {"r²SCAN+rVV10": -0.28}}], "notes": ["Where two minima follow each other on the path, the saddle between them wasn't located. They can differ in conformation or in bonding.", "A separate search over sites and conformers found no product of this equation alone that lies more than 0.05 eV below this path's.", "No rate is given, since the barrier or the vibrations that were calculated don't support one."], "states": {"about": "All of these are r²SCAN+rVV10's, unless a key names another method. An atom's number is its place in the cell, and a bonded neighbour is any atom within about 1.3 times the sum of the covalent radii, which at a saddle can be a mere contact. Energies count from the surface before the step, with any arriving gas far away. An imaginary wavenumber is from DFT's curvature along a direction that the optimiser's model gave, so its size is a lower limit. Stiff vibrations are the harmonic ones above 1300 cm⁻¹, of the atoms around the reacting bonds alone. A slab's gap and edges are those of the whole thin slab at its k-points, surface states and underside included, so they aren't the material's own. Where a molecule has no bound empty level, its LUMO is a state of its box. The dipole is the whole cell's, and is positive where its positive end is on top.", "in_order": [{"state": "the surface before the step", "is": "a minimum", "lengths_Å": {"O106–Al75": 1.71}, "stiff_vibrations_per_cm": [1411, 2183, 3899, 3923], "bonded_neighbours_Å": {"Al75": "O106 1.71, O90 1.78, O77 1.86, O100 1.90, O79 2.17", "O106": "H107 0.96, Al75 1.71"}, "bader_charges_e": {"Al75": 2.59, "O106": -1.44}, "gap_eV": {"r²SCAN+rVV10": 4.59, "HSE06-D3(BJ)": 5.68}, "band_edges_from_the_vacuum_eV": {"r²SCAN+rVV10": {"highest_filled": -6.72, "lowest_empty": -2.14}, "HSE06-D3(BJ)": {"highest_filled": -7.6, "lowest_empty": -1.92}}, "dipole_e_Å": -0.24}, {"state": "the first arriving gas", "is": "a molecule of HCl", "lengths_Å": {"Cl112–H113": 1.28}, "stiff_vibrations_per_cm": [2974], "bonded_neighbours_Å": {"Cl112": "H113 1.28", "H113": "Cl112 1.28"}, "bader_charges_e": {"Cl112": -0.29, "H113": 0.29}, "homo_lumo_gap_eV": {"r²SCAN+rVV10": 7.77, "HSE06-D3(BJ)": 8.29}}, {"state": "the second arriving gas", "is": "a molecule of H₂O", "lengths_Å": {"O114–H115": 0.96}, "stiff_vibrations_per_cm": [1642, 3811, 3913], "bonded_neighbours_Å": {"O114": "H115 0.96, H116 0.96", "H115": "O114 0.96"}, "bader_charges_e": {"O114": -1.13, "H115": 0.57}, "homo_lumo_gap_eV": {"r²SCAN+rVV10": 7.22, "HSE06-D3(BJ)": 7.97}}, {"state": "the adsorbed complex", "is": "a minimum off the path, the lowest that was found with the gas whole, which may lie at another site", "lengths_Å": {"O114–H113": 3.75, "Cl112–H113": 1.39, "O114–H115": 0.97, "H113–O106": 1.48, "H116–O109": 1.79}, "stiff_vibrations_per_cm": [1441, 1610, 1691, 1829, 3368, 3647, 3761, 3843], "bonded_neighbours_Å": {"O106": "H107 0.96, Al75 1.78", "O109": "H110 0.96, Al73 1.81", "Cl112": "H113 1.39", "H113": "Cl112 1.39", "O114": "H115 0.97, H116 0.98", "H115": "O114 0.97", "H116": "O114 0.98"}, "bader_charges_e": {"O106": -1.37, "O109": -1.4, "Cl112": -0.54, "H113": 0.46, "O114": -1.25, "H115": 0.6, "H116": 0.63, "sum over the atoms from the gas": -0.09}, "gap_eV": {"r²SCAN+rVV10": 4.66, "HSE06-D3(BJ)": 5.72}, "dipole_e_Å": -0.72}, {"state": "the path's start", "is": "a minimum", "energy_eV": -1.47, "lengths_Å": {"Al75–Cl112": 4.38, "O114–H113": 1.05, "O106–H115": 1.39, "Cl112–H113": 1.83, "O114–H115": 1.08, "O106–Al75": 1.77}}, {"state": "saddle 1", "is": "a saddle", "energy_eV": -1.46, "lengths_Å": {"Al75–Cl112": 4.45, "O114–H113": 1.04, "O106–H115": 1.36, "Cl112–H113": 1.89, "O114–H115": 1.09, "O106–Al75": 1.77}, "angles_deg": {"H113–Cl112–Al75": 56, "O106–Al75–Cl112": 73, "Cl112–H113–O114": 162, "H115–O114–H113": 108, "O114–H115–O106": 172, "Al75–O106–H115": 118}, "imaginary_wavenumber_per_cm": 343, "bonded_neighbours_Å": {"Al75": "O90 1.77, O106 1.77, O100 1.86, O77 1.86, O79 2.08", "O106": "H107 0.96, Al75 1.77", "Cl112": "none", "H113": "O114 1.04", "O114": "H116 0.99, H113 1.04, H115 1.09", "H115": "O114 1.09"}, "bader_charges_e": {"Al75": 2.59, "O106": -1.39, "Cl112": -0.76, "H113": 0.62, "O114": -1.22, "H115": 0.67}, "gap_eV": {"r²SCAN+rVV10": 4.03, "HSE06-D3(BJ)": 4.86}, "dipole_e_Å": -0.76}, {"state": "intermediate 1", "is": "a minimum", "energy_eV": -1.66, "lengths_Å": {"Al75–Cl112": 4.79, "O114–H113": 0.97, "O106–H115": 1.05, "Cl112–H113": 2.86, "O114–H115": 1.45, "O106–Al75": 1.86}, "other_bonds_since_the_reactants": "O69–H108 formed, and O79–H108 parted"}, {"state": "intermediate 2", "is": "a minimum", "energy_eV": -1.67, "lengths_Å": {"Al75–Cl112": 3.73, "O114–H113": 0.98, "O106–H115": 1.0, "Cl112–H113": 4.62, "O114–H115": 1.69, "O106–Al75": 1.83}, "bonded_neighbours_Å": {"Al75": "O90 1.76, O106 1.83, O77 1.84, O100 1.86, O79 2.10", "O106": "H115 1.00, H107 1.05, Al75 1.83", "Cl112": "none", "H113": "O114 0.98", "O114": "H116 0.98, H113 0.98", "H115": "O106 1.00"}, "bader_charges_e": {"Al75": 2.59, "O106": -1.38, "Cl112": -0.74, "H113": 0.63, "O114": -1.24, "H115": 0.66}, "gap_eV": {"r²SCAN+rVV10": 3.82, "HSE06-D3(BJ)": 4.64}, "dipole_e_Å": -1.02}, {"state": "saddle 2", "is": "a saddle", "energy_eV": -1.49, "lengths_Å": {"Al75–Cl112": 2.93, "O114–H113": 0.98, "O106–H115": 1.0, "Cl112–H113": 5.87, "O114–H115": 1.63, "O106–Al75": 1.83}, "angles_deg": {"H113–Cl112–Al75": 50, "O106–Al75–Cl112": 69, "Cl112–H113–O114": 12, "H115–O114–H113": 145, "O114–H115–O106": 166, "Al75–O106–H115": 119}, "imaginary_wavenumber_per_cm": 96, "bonded_neighbours_Å": {"Al75": "O90 1.75, O106 1.83, O100 1.85, O77 1.86, O79 2.30", "O106": "H115 1.00, H107 1.01, Al75 1.83", "Cl112": "none", "H113": "O114 0.98", "O114": "H116 0.97, H113 0.98", "H115": "O106 1.00"}, "bader_charges_e": {"Al75": 2.59, "O106": -1.39, "Cl112": -0.8, "H113": 0.63, "O114": -1.26, "H115": 0.68}, "gap_eV": {"r²SCAN+rVV10": 3.7, "HSE06-D3(BJ)": 4.52}, "dipole_e_Å": -0.74}, {"state": "the path's end", "is": "a minimum", "energy_eV": -1.72, "lengths_Å": {"Al75–Cl112": 2.31, "O114–H113": 0.98, "O106–H115": 1.02, "Cl112–H113": 5.83, "O114–H115": 1.53, "O106–Al75": 1.88}, "bonded_neighbours_Å": {"Al75": "O90 1.76, O100 1.85, O106 1.88, O77 1.98, Cl112 2.31", "O106": "H107 0.97, H115 1.02, Al75 1.88", "Cl112": "Al75 2.31", "H113": "O114 0.98", "O114": "H116 0.98, H113 0.98", "H115": "O106 1.02"}, "bader_charges_e": {"Al75": 2.58, "O106": -1.35, "Cl112": -0.85, "H113": 0.64, "O114": -1.26, "H115": 0.68}, "gap_eV": {"r²SCAN+rVV10": 4.5, "HSE06-D3(BJ)": 5.42}, "dipole_e_Å": -0.27, "other_bonds_since_the_reactants": "Al75–O79 parted"}, {"state": "the surface after the step", "is": "a minimum", "lengths_Å": {"Al75–Cl112": 2.14}, "stiff_vibrations_per_cm": [1441, 1843, 3890], "bonded_neighbours_Å": {"Al75": "O90 1.77, O77 1.85, O100 1.89, O79 2.11, Cl112 2.14", "Cl112": "Al75 2.14"}, "bader_charges_e": {"Al75": 2.57, "Cl112": -0.85}, "gap_eV": {"r²SCAN+rVV10": 4.62, "HSE06-D3(BJ)": 5.69}, "band_edges_from_the_vacuum_eV": {"r²SCAN+rVV10": {"highest_filled": -7.04, "lowest_empty": -2.42}, "HSE06-D3(BJ)": {"highest_filled": -7.89, "lowest_empty": -2.2}}, "dipole_e_Å": -0.42}, {"state": "the first leaving gas", "is": "a molecule of H₂O", "lengths_Å": {"O106–H115": 0.96}, "stiff_vibrations_per_cm": [1641, 3810, 3912], "bonded_neighbours_Å": {"O106": "H115 0.96, H107 0.96", "H115": "O106 0.96"}, "bader_charges_e": {"O106": -1.13, "H115": 0.57}, "homo_lumo_gap_eV": {"r²SCAN+rVV10": 7.22, "HSE06-D3(BJ)": 7.97}}, {"state": "the second leaving gas", "is": "a molecule of H₂O", "lengths_Å": {"O114–H113": 0.96}, "stiff_vibrations_per_cm": [1641, 3811, 3911], "bonded_neighbours_Å": {"H113": "O114 0.96", "O114": "H116 0.96, H113 0.96"}, "bader_charges_e": {"H113": 0.57, "O114": -1.13}, "homo_lumo_gap_eV": {"r²SCAN+rVV10": 7.22, "HSE06-D3(BJ)": 7.97}}]}, "structures": {"about": "Positions in Å of the reacting groups and the atoms that hold them, with the vacuum along +z. The minima and saddles are r²SCAN+rVV10's. The slab is periodic in its plane, so two bonded atoms may be printed a cell apart.", "the path's start": "Al75 9.10 2.49 15.79; O77 9.41 0.88 14.90; O79 10.65 2.90 14.36; O90 8.66 4.14 15.35; O100 7.59 1.56 16.32; O106 10.11 2.43 17.24; H107 10.66 3.17 17.51; Cl112 6.92 0.45 19.00; H113 8.74 0.54 18.95; O114 9.75 0.46 18.65; H115 9.97 1.36 18.10; H116 9.67 -0.26 17.98", "saddle 1": "Al75 9.10 2.48 15.74; O77 9.43 0.85 14.91; O79 10.63 2.90 14.38; O90 8.67 4.16 15.35; O100 7.53 1.59 16.17; O106 9.98 2.41 17.28; H107 10.43 3.17 17.65; Cl112 6.44 0.43 18.65; H113 8.30 0.62 18.87; O114 9.32 0.54 18.71; H115 9.65 1.41 18.14; H116 9.34 -0.22 18.06", "saddle 2": "Al75 9.05 2.51 15.86; O77 9.38 0.94 14.91; O79 10.70 2.92 14.31; O90 8.69 4.13 15.30; O100 7.58 1.52 16.37; O106 10.35 2.39 17.15; H107 9.87 2.72 17.96; Cl112 8.07 3.49 18.44; H113 12.07 -0.64 17.24; O114 11.30 -0.04 17.29; H115 10.82 1.51 17.29; H116 10.51 -0.57 17.10", "the path's end": "Al75 8.92 2.59 16.19; O77 9.40 1.09 15.00; O79 10.84 2.98 14.06; O90 8.72 4.09 15.28; O100 7.52 1.40 16.43; O106 10.59 2.30 17.00; H107 10.61 2.73 17.87; Cl112 8.28 3.58 18.17; H113 12.11 -0.70 17.17; O114 11.34 -0.11 17.32; H115 10.99 1.37 17.07; H116 10.53 -0.61 17.08"}, "notes_on_the_results": {"doubts": ["At the path's start Cl112–H113 parted already. No saddle was located for that, and one may lie higher.", "By intermediate 1, O79–H108 parted too. The equation doesn't show that, and the energies include it.", "One of the potential's lowest adsorbed complexes reacted as DFT relaxed it, by this step or another, so there may be a way with no barrier.", "At saddle 1 none of the step's own bonds is clearly forming or breaking: each is either well beyond a bond's length or little changed by the unstable mode, in which H108 moves most. So it's either a very loose saddle or that of another motion on the way, such as a group's turning. Values that rest on it are this path's, and a better path may lie lower."]}, "run_times": ["search for the step's paths with the learned potential PET-MAD and D3(BJ) (116 atoms): 3,700 s on 16 vCPUs (AMD EPYC).", "starts for a second search with the learned potential PET-MAD and D3(BJ) (116 atoms): 342 s on 8 vCPUs (AMD EPYC).", "searches for saddles and their ends with a learned potential, and not DFT (116 atoms): 179 s on one shared H100.", "single points on a second search's paths with the learned potential PET-MAD and D3(BJ) (116 atoms): 229 s on 4 vCPUs (AMD EPYC).", "r²SCAN+rVV10 relaxation, with the learned potential PET-MAD choosing the steps, 14 runs (110 to 116 atoms): 27 to 245 s each on 16 vCPUs (AMD EPYC, Intel Xeon).", "r²SCAN+rVV10 single point, with a search for lower electronic states, 20 runs (110 to 116 atoms): 30 to 103 s each on 16 vCPUs (AMD EPYC, Intel Xeon).", "r²SCAN+rVV10 relaxation of a molecule in the DFT code, with the learned potential PET-MAD choosing the steps, 4 runs (2 to 3 atoms): 9 to 15 s each on 8 vCPUs (AMD EPYC).", "r²SCAN+rVV10 single point of a molecule in the DFT code, with a search for lower electronic states, 4 runs (2 to 3 atoms): 13 to 15 s each on 8 vCPUs (AMD EPYC).", "r²SCAN+rVV10 search for saddles and their ends in the DFT code, with the learned potential PET-MAD choosing the steps (116 atoms): 1,995 s on 16 vCPUs (AMD EPYC).", "search for the lowest product with the learned potential PET-MAD and D3(BJ), 2 runs (113 to 116 atoms): 339 to 476 s each on 16 vCPUs (AMD EPYC).", "first guesses at the step's saddles with the learned potential PET-MAD and D3(BJ) (113 atoms): 440 s on 16 vCPUs (AMD EPYC).", "relaxations with a learned potential, and not DFT (110 atoms): 14 s on one shared H100.", "checks of the proposed structures with the learned potential PET-MAD and D3(BJ) (113 atoms): 49 s on 8 vCPUs (AMD EPYC).", "relaxations with the learned potential PET-MAD and D3(BJ) (110 atoms): 216 s on 8 vCPUs (AMD EPYC).", "rev-vdW-DF2 single point of a molecule in the DFT code, with a search for lower electronic states, 4 runs (2 to 3 atoms): 9 to 12 s each on 8 vCPUs (AMD EPYC).", "RPBE single point of a molecule in the DFT code, with a search for lower electronic states, 4 runs (2 to 3 atoms): 6 s each on 8 vCPUs (AMD EPYC).", "HSE06-D3(BJ) single point of a molecule in the DFT code, with a search for lower electronic states, 4 runs (2 to 3 atoms): 9 to 14 s each on 8 vCPUs (AMD EPYC).", "ωB97M-V single point of a molecule in the DFT code, with a search for lower electronic states, 4 runs (2 to 3 atoms): 30 to 33 s each on 8 vCPUs (AMD EPYC).", "rev-vdW-DF2 single point, with a search for lower electronic states (111 atoms): 27 s on 16 vCPUs (AMD EPYC).", "RPBE single point, with a search for lower electronic states (111 atoms): 17 s on 16 vCPUs (AMD EPYC).", "HSE06-D3(BJ) single point, with a search for lower electronic states (111 atoms): 13 s on one H100.", "ωB97M-V single point, with a search for lower electronic states (111 atoms): 18 s on one H200.", "rev-vdW-DF2 single points on 6 structures in the DFT code, with a search for lower electronic states (116 atoms): 252 s on 16 vCPUs (Intel Xeon).", "RPBE single points on 6 structures in the DFT code, with a search for lower electronic states (116 atoms): 94 s on 16 vCPUs (AMD EPYC).", "HSE06-D3(BJ) single points on 6 structures in the DFT code, with a search for lower electronic states (116 atoms): 63 s on one H200.", "ωB97M-V single points on 6 structures in the DFT code, with a search for lower electronic states (116 atoms): 114 s on one H200.", "r²SCAN+rVV10 force constants by finite differences in the DFT code, 7 runs (110 to 116 atoms): 282 to 1,725 s each on 16 vCPUs (AMD EPYC, Intel Xeon).", "r²SCAN+rVV10 force constants by finite differences in the DFT code, 4 runs (2 to 3 atoms): 27 to 35 s each on 8 vCPUs (AMD EPYC)."]}